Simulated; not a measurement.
{"formula": "CaCu3Ge4O12", "space_group": "Im-3", "property": "orbital make-up of the electronic states", "method": {"name": "r²SCAN, with Löwdin's projections of the states", "program": "our DFT code", "known_error": "In our tests on 61 crystals, our DFT code and VASP agreed within 0.05 eV on a centre and 1 point on a share nine times in ten, but another choice of orbitals often changes a share by 10 to 60% of itself, and typically moves a centre by 0.1 eV, or by 0.3 for an early metal's d and 0.7 for a metal's p."}, "notes": ["Our DFT code projects the states on free atoms' orbitals, made orthogonal by Löwdin's method, and our own script averages over energy, so counts and shares are approximate.", "A shell's centre is the mean energy of the middle 80% of its filled states, over all its element's atoms, and its marks are the means around their 10% and 90% points. Its count includes its share of the bonds, so a formally empty shell has one too.", "What a shell has below the lowest energy that is counted, as in the 2s bands of N, O and F, is left out, so its count can be short.", "Energies are from the valence-band top, and states are counted down to −12 eV, or −17 for Ge 4s. A shell may have gaps between its marks, so its centre is a mean and needn't be a level. Weight in a distant band can pull a mark far out, and the centre too.", "The shares of the highest filled and the lowest empty state are means over any states that are degenerate with them. Those within 0.3 eV can differ, since a flatter band nearby can outweigh that state.", "The rest of the states lies in shells that aren't named, such as most elements' outer s, or in no orbital, as between the atoms. Most metals' empty p shells aren't projected on, so their neighbours' counts and shares take in part of that weight.", "The empty d shell of Ca is projected on for the shares, and not for the counts.", "The d shell of Ca is wide enough to take in part of the neighbours' states, so its weight in the filled states can be too high.", "The remaining notes are on the crystal's structure and ground state.", "The measured crystal that matches it was made under high pressure, and may be only metastable at normal pressure.", "r²SCAN can choose the wrong magnetic order, or give one to a crystal that really has none."], "caution": "The crystal's structure or ground state is in some doubt; see the notes after the results.", "values": {"filled_shells": {"Cu 3d": {"electrons_per_atom": 9.2, "centre_eV": -1.93, "lower_mark_eV": -4.5, "upper_mark_eV": -0.6}, "Ge 4s": {"electrons_per_atom": 0.6, "centre_eV": -8.75, "lower_mark_eV": -10.3, "upper_mark_eV": -4.7}, "Ge 4p": {"electrons_per_atom": 1.0, "centre_eV": -5.84, "lower_mark_eV": -8.1, "upper_mark_eV": -3.1}, "O 2p": {"electrons_per_atom": 5.1, "centre_eV": -3.55, "lower_mark_eV": -7.1, "upper_mark_eV": -1.1}}, "shares_within_0.3_eV_of_the_valence_band_top_percent": {"O 2p": 55, "Cu 3d": 39, "Ge 4p": 1, "the rest": 4}, "shares_within_0.3_eV_of_the_conduction_band_bottom_percent": {"Cu 3d": 62, "O 2p": 31, "Ge 4p": 1, "Ge 4s": 1, "the rest": 5}, "shares_of_the_highest_filled_state_percent": {"O 2p": 62, "Cu 3d": 34, "the rest": 4}, "shares_of_the_lowest_empty_state_percent": {"Cu 3d": 61, "O 2p": 28, "Ge 4s": 2, "Ge 4p": 2, "the rest": 6}, "other_spins_edge_below_the_valence_band_top_eV": 0.11, "other_spins_edge_above_the_conduction_band_bottom_eV": 0.44, "top_and_bottom_have_opposite_spins": true}, "structure": {"cell": {"a": 7.218}, "sites": [["Ca", "2a", 0, 0, 0], ["Cu", "6b", 0, 0.5, 0.5], ["Ge", "8c", 0.25, 0.25, 0.25], ["O", "24g", 0, 0.1844, 0.3007]], "relaxed_in": "r²SCAN", "starting_structure": "a measured one from the Crystallography Open Database"}, "ground_state": {"method": "r²SCAN", "program": "our DFT code", "energy_above_hull_meV_per_atom": 45, "magnetic_order": "ferromagnetic"}, "notes_on_the_results": {"notes": ["The remaining notes are on the crystal's structure and ground state.", "Without a U, the gap in r²SCAN of a compound with moments on an open d shell can be several times too narrow."]}, "run_times": {"this_property": ["Our DFT code, r²SCAN single point with density of states, 2 runs (20 atoms, 5×5×5 k-mesh, 11×11×11 k-mesh for the density of states, spin-polarised): 23 to 24 s each on 16 vCPUs (AMD EPYC).", "Of these, the runs added for the analysis of the shells (methods run: r²SCAN) used 6.4 vCPU-minutes.", "Of these, the runs added for the analysis of the band edges (methods run: r²SCAN) used 6.1 vCPU-minutes.", "A calculation may also rest on runs that weren't added for it."]}}